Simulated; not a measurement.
{"formula": "Li2Fe(AsO4)(CO3)", "space_group": "P2_1/m", "property": "refractive index and optical absorption", "method": {"name": "r²SCAN+U by independent particles, moved to HSE06's gap, without excitons, local fields, phonons or spin–orbit coupling", "program": "dft", "known_error": "We have no test on magnets, and in our tests on 54 other crystals with direct gaps over 1.2 eV, it missed the refractive index measured below the gap by 3% on average."}, "notes": ["In a magnet one shift for all transitions is crude, and those within an ion's own shell, which colour many such crystals, are missing.", "The onsets share the error of HSE06's gap. In our tests on 44 magnetic insulators of 3d metals, HSE06 missed the measured gap, mostly an edge of absorption, by 0.7 eV on average, and was usually too wide.", "The remaining notes are on the crystal's structure and ground state.", "In our tests on oxides, the gap in r²SCAN with a U missed measured ones by 0.5 eV on average, and was about as often too wide as too narrow.", "r²SCAN+U can choose the wrong magnetic order, or give one to a crystal that really has none."], "caution": "Some of these results are doubtful; see the notes after them.", "structure": {"cell": {"a": 5.061, "b": 6.53, "c": 8.529, "beta": 93.19}, "sites": [["Li", "4f", 0.2074, 0.0138, 0.2946], ["Fe", "2e", 0.7853, 0.25, 0.1561], ["C", "2e", 0.7398, 0.25, 0.4476], ["As", "2e", 0.2773, 0.25, 0.9196], ["O", "2e", 0.1695, 0.25, 0.104], ["O", "2e", 0.5421, 0.25, 0.3421], ["O", "2e", 0.6125, 0.25, 0.9454], ["O", "2e", 0.707, 0.25, 0.5924], ["O", "2e", 0.9722, 0.25, 0.3898], ["O", "4f", 0.1691, 0.0469, 0.8157]], "relaxed_in": "r²SCAN+U (U = 2.5 eV on Fe)", "starting_structure": "a calculated one from the Materials Project"}, "values": {"refractive_index_at_long_wavelengths": 1.73, "electronic_permittivity": 2.99, "refractive_index_at_589_nm": 1.77, "refractive_index_at_589_nm_by_polarisation": {"along b": 1.72, "perpendicular to the bc plane": 1.73, "along c": 1.84}, "birefringence_at_long_wavelengths": 0.112, "birefringence_at_589_nm": 0.124, "abbe_number": 27, "onset_of_direct_absorption_at_1_per_μm_eV": 4.06, "onset_above_band_gap_eV": 0.41, "onset_of_direct_absorption_at_10_per_μm_eV": 4.76, "direct_absorption_at_589_nm_per_μm": 0, "efficiency_of_an_ideal_solar_cell_0.5_μm_thick_by_direct_absorption_percent": 0.2}, "ground_state": {"method": "r²SCAN+U", "program": "dft", "energy_above_hull_meV_per_atom": 41, "magnetic_order": "antiferromagnetic"}, "notes_on_the_results": {"notes": ["Every transition is moved up by 1.10 eV, which makes the least direct gap 3.71 eV, as in HSE06. The band gap in HSE06 is 3.65 eV, and without phonons nothing is absorbed between the two.", "The transition across r²SCAN+U's least direct gap is forbidden or nearly so: its Kane energy 2|p|²/m is under 0.01 eV. No transition at that point up to 3.0 eV higher has a mean Kane energy of 1 eV.", "Direct absorption that is under 1 per μm, but can still matter in a thick piece, begins at the least direct gap of 3.71 eV.", "Some polarisation reaches 1 per μm at 3.76 eV, but from 3.87 to 4.04 eV none does, and only at 4.26 eV do they all. The first polarisation lies at 45° from b and the last at 27° from a, 63° apart. In between, the strongest absorption falls back to 0.17 per μm, at 4.01 eV.", "Up to 11 eV, the mean ε₂, smoothed by 0.1 eV, has 7 peaks, of which the lowest in energy and the most prominent are 0.52 at 4.3 eV, 2.6 at 4.9 eV, 2.2 at 5.4 eV and 2.8 at 9.3 eV.", "A weaker band lies below the main absorption, and the onset at 1 per μm may be either's."]}, "run_times": {"this_property": ["HSE06 single point with band energies (48 atoms, 12 k-points, bands at 4 k-points, spin-polarised): 71 s on 32 vCPUs (AMD EPYC).", "r²SCAN+U single point with independent-particle optics (48 atoms, 72 k-points, 314 bands, k·p interpolation between the k-points, spin-polarised): 3.9 min on 16 vCPUs (Intel Xeon).", "r²SCAN+U single point with independent-particle optics (48 atoms, 72 k-points, 1 k-point for the optics, 91 empty bands, spin-polarised): 3.9 min on 16 vCPUs (Intel Xeon).", "Together these used 2.7 vCPU-hours."]}}